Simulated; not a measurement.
{"formula": "CaZrGeO5", "space_group": "P-1", "property": "point defect", "of": {"defect": "Ge on Zr's site", "site": ["Zr", "1a", 0, 0, 0]}, "method": {"name": "DD-RSH-CAM supercell at one k-point, with the atoms held where r²SCAN left them after a search in PBEsol, and corrected for its size", "program": "VASP 6.6.1, with our DFT code for the band gap and the permittivities, and pydefect 0.10.1 for the correction", "known_error": "This sort of defect wasn't checked systematically, but donors' levels deeper than 0.1 eV were 0.4 eV from measured ones on average, and anion vacancies' 0.2 eV."}, "notes": ["VASP then ran DD-RSH-CAM on six of the defect's structures and on the perfect cell, with the atoms held. Those are the states that were stable in r²SCAN or might become so, and the hybrid hasn't tested any other charge. The valence-band top is the perfect cell's highest level, moved by r²SCAN's step from its k-point to the true top, and the gap of 7.3 eV is DD-RSH-CAM's by our DFT code. DD-RSH-CAM's share of exact exchange falls from 100% at short range to 28% at long range, which is the inverse of the crystal's electronic permittivity, and is half way between at 0.3 Å. Where a band edge is made of d levels whose shell isn't full, DD-RSH-CAM's gap can be far too wide: by 1 to 3 eV in the monoxides from MnO to NiO (Liu et al., 2020, J. Phys.: Condens. Matter 32, 015502). In our tests it is 0.7 eV too wide in TiO₂, whose shell is empty, and in LiCoO₂, whose cobalt has no moment, it is 6.5 eV where HSE06 gives 4.2.", "An electron that might trap itself beside it wasn't sought. This Ge has no valence electron left to give once the defect's charge is 0, so at +2 the further holes are on the host's atoms. Only the nearest neighbours are listed, so longer bonds may be left out.", "The remaining notes are on the crystal's structure and ground state.", "The gap in r²SCAN is typically 20 to 30% too narrow, by our tests."], "caution": "Some of these results are doubtful; see the notes after them.", "structure": {"cell": {"a": 5.579, "b": 5.79, "c": 7.469, "alpha": 104.42, "beta": 101.78, "gamma": 107.29}, "sites": [["Ca", "2i", 0.3462, 0.6811, 0.2052], ["Zr", "1a", 0, 0, 0], ["Zr", "1b", 0, 0, 0.5], ["Ge", "2i", 0.3148, 0.6747, 0.7508], ["O", "2i", 0.0734, 0.6627, 0.8728], ["O", "2i", 0.1028, 0.9303, 0.2509], ["O", "2i", 0.2829, 0.3748, 0.6045], ["O", "2i", 0.3112, 0.891, 0.6251], ["O", "2i", 0.3975, 0.2459, 0.0567]], "relaxed_in": "r²SCAN", "starting_structure": "a calculated one from the Materials Project"}, "values": {"host_band_gap_eV": 7.32, "stable_charges": null, "transition_levels": [{"charges": "+2/+1", "above_valence_band_eV": 0.5, "below_conduction_band_eV": 6.83}, {"charges": "+1/0", "above_valence_band_eV": 2.39, "below_conduction_band_eV": 4.93}, {"charges": "0/-2", "above_valence_band_eV": null, "below_conduction_band_eV": null}]}, "ground_state": {"method": "r²SCAN", "program": "our DFT code", "energy_above_hull_meV_per_atom": 10, "magnetic_order": "none"}, "notes_on_the_results": {"notes": ["Charges from +2 to −2 were calculated, in a supercell of 80 atoms whose images lie 10.5 Å apart. There, at one mean-value k-point, away from Γ, VASP relaxed 19 defect structures with PBEsol, and then, with r²SCAN, the best at each charge that the defect held. A relaxation stops, often at its first step in the second functional, once it is predicted to gain under 4 meV more in the first or 8 meV in the second, and that gain is counted. One that runs out of steps may have up to 50 meV left. The size correction (after Kumagai and Oba) uses a static permittivity of 13 to 20 by axis. Of two sites it is on the one that is lowest at a charge of 0, by 0.27 eV in PBEsol. Its other charges were started only there, and on another site its levels may differ.", "The study in r²SCAN has these doubts. At a charge of −2, but for the move of the conduction-band bottom to HSE06's, electrons are bound hardly more deeply than in the perfect crystal, if at all, and may lie on the host. So that charge isn't counted. By this method a hole also traps itself in the perfect crystal, by 1.11 eV, so no more than the rest of its depth binds it to the defect. Whether a charge more negative than 0 is stable isn't known, since that turns on an energy that this method can't give. The hybrid ran only on its structures, so a level beside a charge of −2 isn't settled here either.", "As the Fermi level rises through the gap, the defect's charge seems to go from +2 to +1, then 0, then −2. (+2/+1) lies 0.50 eV above the valence-band top and 6.83 eV below the conduction-band bottom. (+1/0) lies 2.39 eV above the valence-band top and 4.93 eV below the conduction-band bottom. (0/−2) isn't settled, and came out 6.47 eV above the valence-band top and 0.85 eV below the conduction-band bottom. It takes more than one electron at once (negative U), and there the charge −1 lies 0.93 eV higher.", "Counting from the valence-band top, the study from r²SCAN's energies, in HSE06's gap of 5.7 eV, has (+1/0) at 1.29 eV; (0/−2) at 5.19 eV. That puts (+1/0) 4.38 eV and (0/−2) 0.48 eV below HSE06's conduction-band bottom. That study's energy at a charge of +1 isn't plain r²SCAN's, whose self-interaction tends to spread a carrier. The trapped hole's energy is taken from its orbital, as calculated in the same structure without that carrier. Not all of that study's levels are settled.", "At a charge of 0, it has 6 O at 1.83 to 2.00 Å, where Zr had 6 O at 2.02 to 2.14 Å. At a charge of +1, with one unpaired electron and 83% of the atoms' spin on one O, it has 6 O at 1.80 to 1.97 Å, where Zr had 6 O at 2.02 to 2.14 Å. At a charge of −2, it has 6 O at 2.12 to 2.34 Å, where Zr had 6 O at 2.02 to 2.14 Å. At a charge of +2, it has 6 O at 1.77 to 1.98 Å, where Zr had 6 O at 2.02 to 2.14 Å, and one O atom has moved 0.9 Å off its site, and two O have formed a bond of 1.56 Å.", "At a charge of +2, DD-RSH-CAM leaves a force of 2.4 eV/Å, net of any in the perfect cell, on an atom, so that state might gain up to some tenths of an eV by relaxing. With self-interaction taken out, the study in r²SCAN traps a hole 1.29 eV from the valence-band top, at a charge of +1. Methods can differ by half an eV or more on such a carrier, even on one structure.", "In the study in r²SCAN, the last hole at a charge of +2 is bound hardly more deeply, if at all, than one that traps itself in the perfect crystal, which gains 1.11 eV with its self-interaction avoided. So it may belong or pass to the host, and that charge may not be stable."]}, "run_times": {"this_property": ["Our DFT code, r²SCAN DFPT permittivity and Born charges with their ground state (16 atoms, 48 k-points, further k-points of its own for the field's response): 18 s on 16 vCPUs (AMD EPYC).", "Our DFT code, RPA@r²SCAN dielectric matrix at one q-point with its ground state (16 atoms, 4 k-points, 888 empty bands, 150 eV screening cutoff): 23 s on 16 vCPUs (AMD EPYC).", "Our DFT code, DD-RSH-CAM single point (16 atoms, 36 k-points): 68 s on 16 vCPUs (AMD EPYC).", "Our DFT code, DD-RSH-CAM's screened stand-in single point with band energies (16 atoms, 36 k-points, bands at 2 k-points): 89 s on 16 vCPUs (AMD EPYC).", "Our DFT code, r²SCAN single point (16 atoms, 48 k-points): 13 s on 4 vCPUs (AMD EPYC).", "Our DFT code, HSE06 single point with band energies (16 atoms, 36 k-points, bands at 2 k-points): 76 s on 16 vCPUs (AMD EPYC).", "Our DFT code, r²SCAN single point with band energies (16 atoms, 120 k-points, bands at 4 k-points): 9 s on 16 vCPUs (AMD EPYC).", "Our DFT code, r²SCAN DFPT Γ-point phonons, permittivity and Born charges with their ground state (16 atoms, 48 k-points, further k-points of its own for the field's response): 41 s on 16 vCPUs (AMD EPYC).", "pydefect, finite-size charge corrections, 27 runs: 2 to 7 s each on 4 vCPUs (AMD EPYC), summing to 81 s.", "Its runs, timed or not, include those on the perfect crystal, and the semilocal search for the defect's structures."]}}